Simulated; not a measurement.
{"material": "amorphous Ta₃₁Te₆₉ oxide", "nominal_atomic_percent": {"O": 68.3, "Ta": 9.83, "Te": 21.87}, "how_its_cells_were_made": "The learned potential PET-MAD-S 1.6 cooled 6 melts of about 101 atoms (starting temperature 3700 to 4400 K) at 81 to 96 K/ps, with its pressure corrected to DFT's, to 45% of their starting temperature, and then to 300 K in a few ps. VASP, in r²SCAN+rVV10 without spin, then relaxed each glass's atoms and volume at 0 K. Springs kept the hot anions from pairing. So fast a quench leaves more disorder than a real glass has, and the composition may really crystallise or unmix.", "cell": "Number 6 of 6. One cell's values scatter about the glass's.", "atoms_in_the_cell": {"O": 69, "Ta": 10, "Te": 22}, "structure": {"method": "A learned potential's quench, last relaxed in r²SCAN+rVV10 by our DFT code.", "cubic_cell_side_angstrom": 11.492, "positions_angstrom": {"O": [[0.11, 0.5, 7.6], [7.3, 8.04, 8.31], [9.5, 3.6, 1.18], [9.25, 10.71, 11.07], [9.71, 11.25, 1.9], [5.01, 1.37, 0.1], [5.7, 10.12, 7.2], [2.95, 0.83, 7.58], [2.91, 7.83, 6.28], [1.82, 3.12, 3.32], [6.3, 2.26, 5.87], [10.44, 1.49, 11.3], [8.55, 4.42, 4.74], [1.88, 7.83, 1.54], [7.28, 9.35, 1.24], [9.24, 2.14, 3.51], [4.32, 10.04, 1.33], [6.69, 6.83, 3.95], [6.8, 5.6, 10.18], [1.31, 8.15, 8.71], [9.77, 9.56, 6.53], [3.42, 6.92, 10.83], [6.58, 3.74, 0.45], [7.93, 5.47, 1.99], [0.27, 10.03, 4.09], [9.11, 1.48, 8.9], [7.13, 10.16, 9.7], [5.31, 8.79, 10.8], [4.73, 11.03, 9.78], [11.44, 5.84, 1.09], [7.74, 1.53, 1.25], [6.26, 3.14, 3.28], [2.79, 0.52, 2.79], [4.25, 3.33, 1.57], [10.5, 4.13, 6.76], [4.33, 5.37, 3.95], [5.59, 9.38, 3.59], [10.02, 6.27, 8.3], [9.15, 7.67, 2.63], [2.42, 4.73, 0.57], [8.98, 7.29, 5.26], [6.48, 2.87, 8.83], [2.99, 9.58, 4.11], [0.88, 4.89, 8.63], [1.71, 4.71, 5.88], [7.57, 5.33, 7.88], [5.05, 7.24, 8.11], [2.26, 9.53, 10.99], [2.35, 0.96, 10.59], [9.54, 1.9, 6.01], [8.6, 9.89, 3.98], [7.41, 0.55, 7.21], [5.58, 0.57, 2.55], [10.57, 9.0, 1.07], [1.72, 5.94, 3.35], [10.49, 5.66, 3.55], [4.37, 4.13, 10.21], [0.1, 1.54, 2.21], [3.94, 3.18, 5.11], [0.27, 3.77, 11.07], [3.61, 9.01, 8.66], [9.31, 8.37, 9.75], [1.17, 1.05, 5.32], [8.95, 6.28, 11.0], [1.09, 9.95, 6.43], [4.6, 7.39, 1.92], [4.84, 0.06, 5.09], [11.37, 10.12, 9.92], [9.12, 3.81, 10.12]], "Ta": [[8.9, 9.44, 2.13], [8.59, 6.1, 3.65], [4.38, 10.86, 3.34], [5.97, 2.22, 1.58], [2.6, 4.52, 4.31], [8.42, 6.65, 9.16], [3.37, 8.3, 0.56], [5.67, 9.03, 8.74], [8.24, 4.69, 0.26], [9.59, 1.78, 1.72]], "Te": [[10.57, 2.65, 9.81], [8.14, 2.34, 7.5], [9.04, 10.13, 9.26], [11.08, 10.67, 0.3], [5.92, 4.69, 8.69], [10.11, 3.29, 4.85], [1.76, 9.95, 9.21], [5.93, 10.42, 0.13], [5.46, 0.59, 6.8], [11.19, 11.16, 5.63], [1.55, 8.77, 4.98], [3.06, 7.23, 8.08], [1.44, 1.76, 7.09], [0.01, 5.66, 7.19], [4.38, 4.89, 0.43], [4.02, 1.34, 9.92], [1.9, 1.91, 1.86], [1.01, 5.48, 10.98], [4.94, 7.52, 3.78], [5.7, 3.85, 4.92], [8.25, 8.97, 5.64], [0.28, 6.92, 2.59]]}}, "density": {"method": "The volume that VASP's r²SCAN+rVV10 gave after the learned potential's quench.", "known_error": "It was 4% from the measured density (root mean square) in 45 oxide glasses and dense films.", "g_per_cm3": 6.26}, "thermal_conductivity": {"method": "Calculated by the harmonic theory of Allen and Feldman, in r²SCAN+rVV10 without spin, by our plane-wave PAW DFT code. That relaxed the cell's atoms again at its volume, to 0.003 eV/Å, and found its force constants by perturbation theory, at 500 eV and Γ. They were interpolated to 4×4×4 wavevectors, with the long-ranged forces of the Born charges. A mode's diffusivity sums its couplings to the others by the heat flux, and we gave that sum's delta function a Gaussian's standard deviation of 0.95 meV, which is four spacings of the lower half of the modes. The modes have Bose–Einstein statistics, and the structure is frozen at every temperature. Anharmonicity, the long free paths of sound waves, any electrons' heat and a film's interfaces are left out.", "known_error": "It usually reads low, and it failed its check on films. For about 55 bulk oxide glasses at room temperature, it gave a median 0.8 of the measured value, and 0.65 to 1.1 for eight in ten. About a quarter of those were measured as diffusivities, which we multiplied by our own heat capacities. For 19 oxide and nitride films the median was 0.8 too, but that range was 0.5 to 1.6, and it predicted the changes between one laboratory's films no better than assuming none. In–Zn and In–Ga–Zn oxides read 0.45 to 0.75, and no oxide of Hf or Zr could be checked. Other temperatures are nearly unchecked, and the cold values can be much lower still, as Si₃N₄'s was at 100 K.", "cautions": ["Some of these results are doubtful; see the notes after them."], "at_300_k_w_per_m_k": 0.573, "along_x_y_and_z_at_300_k_w_per_m_k": [0.599, 0.563, 0.557], "by_temperature_w_per_m_k": {"100 K": 0.325, "150 K": 0.423, "200 K": 0.49, "250 K": 0.538, "300 K": 0.573, "400 K": 0.618, "500 K": 0.644, "600 K": 0.659}, "notes_on_the_results": {"cautions": ["In this cell, some interpolated modes away from Γ are imaginary, and are left out."]}}, "dielectric_response": {"method": "Perturbation theory in r²SCAN+rVV10 by our DFT code, on a shifted 2×2×2 mesh, with the ions' part from the harmonic modes at Γ. One soft mode can dominate that part in a cell.", "known_error": "These weren't themselves checked against measurements. In 356 oxide cells both constants were a median 2% above those of a method in VASP, whose static constant erred by about 25% against measured oxides. That one was 1.6 to 1.8 times too high for five of nine films with much La or Zr, and only 0.4 to 0.6 of the four highest measured constants, those of Nb₂O₅, SrTa₂O₆, LaLuO₃ and a bismuth borate.", "electronic_dielectric_constant": 4.61, "static_dielectric_constant": 25.1, "mean_born_charges_e": {"O": -2.39, "Ta": 6.63, "Te": 4.5}}, "run_times": ["r²SCAN+rVV10 relaxation, perturbation theory with a field and Allen–Feldman sums in our DFT code (101 atoms): 735 s on 16 vCPUs (AMD EPYC)."]}